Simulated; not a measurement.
{"formula": "Nb2RuIr5", "space_group": "Pbam", "property": "relaxed structure and formation energy", "method": {"name": "r²SCAN", "program": "dft", "known_error": "On alloys and other crystals with few anions or none in our tests, it missed measured formation enthalpies by 0.05 eV per atom and volumes by 1.5% on average. Its competing phases and elements may have used any of our builds. Put on one zero, their energies agreed within 0.13 meV per atom in nine of ten, but about one magnetic run in fifty ended in another state."}, "notes": ["A learned potential took the relaxation's first steps, and DFT finished it. No distortion of lower symmetry was looked for, except any that an order of spins or orbitals brings, so the crystal may be unstable against one.", "The values with spin–orbit coupling rest on a further run, with no atom moved. All the others leave it out.", "The hull is built from a list of measured and predicted phases of these elements, in the same method. Most of those were relaxed by a learned potential and then loosely by DFT, which in a few left the potential's cell as it was.", "In our tests the cohesive energies of 22 transition metals missed by 0.4 eV per atom on average, and a compound carries its elements' errors in proportion.", "The states at the Fermi level are averaged over about 0.1 eV.", "A label such as Ir1 counts that element's sites, in the structure's order.", "The formation energy is relative to bcc Nb, hcp Ru and fcc Ir.", "Our list of phases has no other structure of this formula, so none was compared."], "values": {"formation_energy_eV_per_atom": -0.616, "energy_above_hull_meV_per_atom": 0, "cohesive_energy_eV_per_atom": 7.46, "band_gap_eV": 0.0, "states_at_fermi_level_per_eV_per_atom": 0.48, "unenhanced_sommerfeld_coefficient_mJ_per_K2_per_mol_of_atoms": 1.12, "density_g_per_cm3": 17.55, "volume_Å3_per_atom": 14.76, "magnetic_order": "none", "formation_energy_with_spin_orbit_eV_per_atom": -0.613, "band_gap_with_spin_orbit_eV": 0.0, "states_at_fermi_level_with_spin_orbit_per_eV_per_atom": 0.49, "dimensions_of_bonding": 3, "is_polar": false, "nearest_neighbours_Å": {"Nb–Ir": 2.73, "Nb–Ru": 2.73, "Ir–Ir": 2.75}, "neighbours": {"Nb": "2 Ru at 2.73 Å and 10 Ir at 2.73 to 2.78 Å [cuboctahedron]", "Ru": "4 Nb at 2.73 Å and 8 Ir (4 at 2.75 and 4 at 2.76 Å) [cuboctahedron]", "Ir1": "6 Ir (4 at 2.75 and 2 at 2.76 Å), 4 Nb at 2.76 Å and 2 Ru at 2.76 Å [cuboctahedron]", "Ir2": "4 Nb (2 at 2.73 and 2 at 2.78 Å), 6 Ir (4 at 2.75 and 2 at 2.76 Å) and 2 Ru at 2.75 Å [cuboctahedron]", "Ir3": "7 Ir (2 at 2.75 and 5 at 2.76 Å), 1 Ru at 2.76 Å and 4 Nb (2 at 2.76 and 2 at 2.77 Å) [cuboctahedron]"}, "shortest_distances_of_other_pairs_Å": {"Nb–Nb": 3.83, "Ru–Ru": 3.89}, "lowest_mixture_of_other_formulas": [{"formula": "NbRuIr2", "space_group": "P4/mmm", "share_of_atoms": 0.5, "formation_energy_eV_per_atom": -0.547, "structure_is_from": "OQMD"}, {"formula": "NbIr3", "space_group": "P6_3/mmc", "share_of_atoms": 0.5, "formation_energy_eV_per_atom": -0.687, "structure_is_by_analogy": true}], "energy_above_that_mixture_meV_per_atom": 0}, "structure": {"cell": {"a": 5.511, "b": 11.025, "c": 3.886}, "sites": [["Nb", "4g", 0.2448, 0.123, 0], ["Ru", "2b", 0, 0, 0.5], ["Ir", "2d", 0, 0.5, 0.5], ["Ir", "4g", 0.2489, 0.3753, 0], ["Ir", "4h", 0.0028, 0.7501, 0.5]], "relaxed_in": "r²SCAN", "before_relaxation": {"source": "a calculated one from the Alexandria database", "space_group": "Pbam", "cell": {"a": 5.557, "b": 11.117, "c": 3.908}, "sites": [["Nb", "4g", 0.2452, 0.1232, 0], ["Ru", "2b", 0, 0, 0.5], ["Ir", "2d", 0, 0.5, 0.5], ["Ir", "4g", 0.2491, 0.3754, 0], ["Ir", "4h", 0.0027, 0.7502, 0.5]]}}, "notes_on_the_results": {"notes": ["The NbIr₃ in the mixture lies 9 meV per atom below a measured form, which is in space group Pm-3m (COD 1538111).", "No lower state came from starting with parallel or opposed spins."]}, "run_times": {"relaxation_and_ground_state": ["The learned potential PET-MAD, first guess at the structure, which DFT may not use (16 atoms): 13 s on 4 vCPUs (AMD EPYC).", "r²SCAN single point, 5 runs (16 atoms): from 15 s (140 k-points, light settings) to 20 s (160 k-points, light settings) on 4 vCPUs (AMD EPYC), summing to 89 s.", "r²SCAN single point, 9 runs: from 9 s (16 atoms, 140 k-points, spin-polarised, light settings) to 50 s (32 atoms, 96 k-points, spin-polarised, light settings) on 16 vCPUs (AMD EPYC), summing to 3.6 min.", "r²SCAN relaxation, 2 runs (16 atoms, 4 steps): 12 s (180 k-points) and 24 s (378 k-points) on 16 vCPUs (AMD EPYC).", "r²SCAN single point with band energies (16 atoms, 180 k-points, bands at 183 k-points): 20 s on 16 vCPUs (AMD EPYC).", "r²SCAN single point with density of states (16 atoms, 108 k-points, 864-point k-mesh for the density of states): 22 s on 16 vCPUs (AMD EPYC).", "r²SCAN+SOC single point with density of states (16 atoms, 108 k-points, 864-point k-mesh for the density of states): 68 s on 16 vCPUs (AMD EPYC).", "Together these used 1.7 vCPU-hours."]}}